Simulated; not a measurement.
{"formula": "Ho3Co2Zn4", "space_group": "C2/m", "property": "magnetic ground state among collinear orders", "method": {"name": "r²SCAN", "program": "our DFT code", "known_error": "On metals of V to Ni other than oxides and halides in our tests, it told rightly whether a magnet has a net moment or is an antiferromagnet in 82 of 96, made strong magnets' net moments 14% too large on average, and gave moments to 13 of 22 that have no magnetic order."}, "notes": ["The moments are spins alone, and a site's is that within a sphere whose radius is about 0.4 of its atom's shortest bond.", "A label such as Ho2 counts that element's sites, in the structure's order.", "Ho is calculated as trivalent, with its 4f electrons held in the core, so their moment and levels are left out. Its PAW file is pslibrary's, regenerated with an added f projector that was set by agreement with VASP.", "r²SCAN puts the magnetic metals Cr, Fe and Co too low in energy beside many of their compounds, so one that has been made can seem unstable, most of all where that element is among its competing phases.", "r²SCAN can give a metal moments that are too large, or that the real one lacks, and can choose the wrong order."], "caution": "Some of these results are doubtful; see the notes after them.", "structure": {"cell": {"a": 10.551, "b": 4.136, "c": 8.332, "beta": 112.86}, "sites": [["Ho", "2a", 0, 0, 0], ["Ho", "4i", 0.3189, 0, 0.3492], ["Co", "4i", 0.3963, 0, 0.7315], ["Zn", "4i", 0.0407, 0, 0.3762], ["Zn", "4i", 0.2828, 0, 0.9438]], "relaxed_in": "r²SCAN", "starting_structure": "a calculated one from the Alexandria database"}, "values": {"magnetic_order_without_4f_moments": "antiferromagnetic", "kind_of_order_is_decided_in_this_method": true, "net_moment_without_4f_moments_μB_per_formula_unit": 0.0, "site_moments_without_4f_moments_μB": {"Ho2": [0.05, -0.05], "Co": [1.5, -1.5]}, "list_of_orders": [{"order": "the ground state's order (spins opposed in all of the Co–Co pairs at 4.17 Å, none at 4.19 Å, all at 4.33 Å and all at 5.20 Å)", "energy_meV_per_magnetic_atom": -48}, {"order": "spins opposed in none of the Co–Co pairs at 4.17 Å, none at 4.19 Å, all at 4.33 Å and all at 5.20 Å", "energy_meV_per_magnetic_atom": -25}, {"order": "spins opposed in none of the Co–Co pairs at 4.17 Å, none at 4.19 Å, none at 4.33 Å and all at 5.20 Å", "energy_meV_per_magnetic_atom": -13.0}, {"order": "spins opposed in all of the Co–Co pairs at 4.17 Å, none at 4.19 Å, none at 4.33 Å and none at 5.20 Å", "energy_meV_per_magnetic_atom": -7.5}, {"order": "parallel spins", "energy_meV_per_magnetic_atom": 0}]}, "ground_state": {"method": "r²SCAN", "program": "our DFT code", "energy_above_hull_meV_per_atom": 104}, "notes_on_the_results": {"notes": ["By their coarse meshes of k-points, the list's energies can be several meV off.", "Spins are opposed in 1/3 of the Co–Co pairs at 4.14 Å and in all at 4.41 Å. The spins form alternating (001) layers, 3.5 to 4.1 Å apart.", "This is the lowest state found from 13 collinear starts. The list's distances and energies, per Co, are from rougher runs with fewer k-points, on the structure relaxed from parallel spins. With the two compared states relaxed and with the full k-points, this state lies 65 meV per Co below parallel spins. The list leaves out further states, from −1.4 up."]}}